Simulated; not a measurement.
{"formula": "Th5Pb3", "space_group": "P6_3/mcm", "property": "relaxed structure and formation energy", "method": {"name": "r²SCAN", "program": "our DFT code", "known_error": "On alloys and other crystals with few anions or none in our tests, it missed measured formation enthalpies by 0.05 eV per atom and volumes by 1.5% on average. Its competing phases and elements may have used any of our builds. Put on one zero, their energies agreed within 0.13 meV per atom in nine of ten, but about one magnetic run in fifty ended in another state."}, "notes": ["A learned potential took the relaxation's first steps, and DFT finished it. No distortion of lower symmetry was looked for, except any that an order of spins or orbitals brings, so the crystal may be unstable against one.", "The values with spin–orbit coupling rest on a further run, with no atom moved. All the others leave it out. In our tests on ThN and ThTe, the coupling raised the formation energy by 0.01 eV per atom in our DFT code, but by 0.06 and 0.03 in VASP.", "The hull is built from a list of measured and predicted phases of these elements, in the same method. Most of those were relaxed by a learned potential and then loosely by DFT, which in a few left the potential's cell as it was.", "In our tests the cohesive energies of Th to Cm missed by up to 1 eV per atom.", "Without spin–orbit coupling, which lowers free atoms of Tl, Pb, Bi and Po, the cohesive energy is too high.", "The states at the Fermi level are averaged over about 0.1 eV.", "A label such as Th1 counts that element's sites, in the structure's order.", "The formation energy is relative to fcc Th and fcc Pb.", "Our list of phases has no other structure of this formula, so none was compared.", "Thorium has no stable isotope, so this crystal is radioactive."], "values": {"formation_energy_eV_per_atom": -0.394, "energy_above_hull_meV_per_atom": 30, "cohesive_energy_eV_per_atom": 5.16, "band_gap_eV": 0.0, "states_at_fermi_level_per_eV_per_atom": 0.63, "unenhanced_sommerfeld_coefficient_mJ_per_K2_per_mol_of_atoms": 1.49, "density_g_per_cm3": 11.49, "volume_Å3_per_atom": 32.19, "magnetic_order": "none", "formation_energy_with_spin_orbit_eV_per_atom": -0.423, "band_gap_with_spin_orbit_eV": 0.0, "states_at_fermi_level_with_spin_orbit_per_eV_per_atom": 0.65, "dimensions_of_bonding": 3, "is_polar": false, "nearest_neighbours_Å": {"Th–Pb": 3.24, "Th–Th": 3.26}, "neighbours": {"Th1": "8 Th (2 at 3.26 and 6 at 3.97 Å) and 6 Pb at 3.38 Å", "Th2": "5 Pb (2 at 3.24, 1 at 3.43 and 2 at 3.50 Å) and 10 Th (4 at 3.97, 4 at 4.07 and 2 at 4.21 Å)", "Pb": "9 Th at 3.24 to 3.50 Å"}, "shortest_distances_of_other_pairs_Å": {"Pb–Pb": 3.92}, "lowest_mixture_of_other_formulas": [{"formula": "Th5Pb4", "space_group": "P6_3/mcm", "share_of_atoms": 0.844, "formation_energy_eV_per_atom": -0.502, "structure_is_from": "the Materials Project"}, {"formula": "Th", "share_of_atoms": 0.156}], "energy_above_that_mixture_meV_per_atom": 30}, "structure": {"cell": {"a": 9.545, "c": 6.528}, "sites": [["Th", "4d", "1/3", "2/3", 0], ["Th", "6g", 0.2548, 0, 0.25], ["Pb", "6g", 0.6141, 0, 0.25]], "relaxed_in": "r²SCAN", "before_relaxation": {"source": "a calculated one from the Materials Project", "space_group": "P6_3/mcm", "cell": {"a": 9.537, "c": 6.579}, "sites": [["Th", "4d", "1/3", "2/3", 0], ["Th", "6g", 0.2524, 0, 0.25], ["Pb", "6g", 0.6122, 0, 0.25]]}}, "notes_on_the_results": {"notes": ["No lower state came from starting with parallel or opposed spins. The first, coarse run had moments, which died in the relaxation."]}, "run_times": {"relaxation_and_ground_state": ["Our DFT code, r²SCAN single point, 8 runs (16 atoms): from 16 s (96 k-points, light settings) to 58 s (96 k-points, spin-polarised, light settings) on 4 vCPUs (AMD EPYC), summing to 6.1 min.", "Our DFT code, r²SCAN single point, 3 runs (spin-polarised, light settings): from 18 s (16 atoms, 96 k-points) to 58 s (32 atoms, 48 k-points) on 16 vCPUs (AMD EPYC), summing to 2.0 min.", "Our DFT code, r²SCAN relaxation, 2 runs (16 atoms, 96 k-points, spin-polarised, 6 steps): 28 to 39 s each on 16 vCPUs (AMD EPYC).", "Our DFT code, r²SCAN single point with band energies (16 atoms, 96 k-points, bands at 68 k-points): 24 s on 16 vCPUs (AMD EPYC).", "Our DFT code, r²SCAN single point with density of states (16 atoms, 45 k-points, 360-point k-mesh for the density of states): 15 s on 16 vCPUs (AMD EPYC).", "Our DFT code, r²SCAN+SOC single point with density of states (16 atoms, 45 k-points, 360-point k-mesh for the density of states): 49 s on 16 vCPUs (AMD EPYC).", "Together these used 98 vCPU-minutes."]}}